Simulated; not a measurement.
{"formula": "Mn20Si12C", "space_group": "P2/m", "property": "Bader charges", "method": {"name": "r²SCAN, with Bader's analysis of the density", "program": "our DFT code", "known_error": "In our tests on over 100 crystals, our DFT code's and VASP's mean charges of an element differed by 0.01 e in the median, and by about 0.3 e at most, in perchlorates, where our DFT code's match a calculation with all the electrons."}, "notes": ["Sites are numbered by element in the order of the structure's list, and are given only where an element's atoms differ by 0.05 e or more.", "A Bader charge is not an oxidation state: in a salt it's usually smaller, and in an alloy it also counts how the atoms share the space.", "Our own script averages the atoms' charges, and gives any maximum of the density on a bond between two like atoms of a non-metal or metalloid to those atoms.", "Electrons between the atoms, as in an electride, count as an atom's unless the density has a maximum there.", "The remaining notes are on the crystal's structure and ground state.", "r²SCAN can give a metal moments that are too large, or that the real one lacks, and can choose the wrong order.", "r²SCAN's large moments on Mn made several metals' volumes over 5% too large in our tests."], "structure": {"cell": {"a": 4.816, "b": 12.028, "c": 6.952, "beta": 90.02}, "sites": [["Mn", "2i", 0, 0.3303, 0], ["Mn", "2j", 0.5, 0.3358, 0], ["Mn", "2k", 0, 0.1643, 0.5], ["Mn", "2l", 0.5, 0.1687, 0.5], ["Mn", "2m", 0.2427, 0, 0.2367], ["Mn", "2n", 0.2546, 0.5, 0.7424], ["Mn", "4o", 0.2442, 0.1181, 0.8803], ["Mn", "4o", 0.2488, 0.3792, 0.3804], ["Si", "2m", 0.2656, 0, 0.5939], ["Si", "2n", 0.2427, 0.5, 0.1003], ["Si", "4o", 0.2515, 0.2985, 0.7015], ["Si", "4o", 0.2617, 0.2016, 0.2014], ["C", "1a", 0, 0, 0]], "relaxed_in": "r²SCAN", "starting_structure": "a calculated one from the Materials Project"}, "values": {"mean_charges_e": {"Mn": 0.42, "Si": -0.58, "C": -1.37}, "charges_of_unlike_sites_e": {"Mn1": 0.23, "Mn2": 0.21, "Mn3": 0.28, "Mn4": 0.16, "Mn5": 0.62, "Mn6": 0.48, "Mn7": 0.63, "Mn8": 0.47, "Si1": -0.54, "Si2": -0.63, "Si3": -0.61, "Si4": -0.55}, "mean_basin_volumes_Å3": {"Mn": 11.0, "Si": 14.4, "C": 9.7}}, "ground_state": {"method": "r²SCAN", "program": "our DFT code", "energy_above_hull_meV_per_atom": 3, "magnetic_order": "ferromagnetic"}, "run_times": {"this_property": ["Our DFT code, r²SCAN single point with Bader charges (33 atoms, 210 k-points, spin-polarised): 4.4 min on 16 vCPUs (Intel Xeon)."]}}